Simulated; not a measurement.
{"material": "amorphous Sc₂Ti₂O₇ on Si", "family": "amorphous insulators on silicon, germanium and other cubic channels", "design": {"channel": "Si", "host": "Ti", "guest": "Sc", "share": 0.5, "nitrogen": 0}, "what": "one periodic stack of amorphous Sc₂Ti₂O₇ and Si(001), with two interfaces", "formula": "Sc22Ti22O93Si88", "method": "A stack is periodic, with two abrupt interfaces on Si(001), and has no native oxide, interlayer, hydrogen or fixed charge. The insulator has just enough extra anions to take the electrons of the faces' cut bonds. The insulator was melted and quenched between the faces by the learned potential PET-MAD, with every mass set to 25 u, under restraints that keep the channel whole, its back bonds free of anions, the anions apart and the film unpolarised. Then r²SCAN relaxed it for up to about eight steps at one k-point, with the channel's inner planes held, and lined up the two sides by the potentials at their atoms. The insulator's edges are medians over 6 cells of the glass alone, which PET-MAD quenched and r²SCAN relaxed. They are from PBE0 with 1/ε∞ of exact exchange, in one snapshot of PET-MAD's zero-point and 300 K vibrations. The channel's edges are HSE06's at r²SCAN's lattice, with the valence edge raised as spin–orbit coupling raises r²SCAN's. The code is our DFT code, but for the channel's lattice and spin–orbit shift and the glass's ε∞, which are VASP's.", "check_against_measurements": {"summary": "This method failed its check, against internal photoemission from one group on 12 channels and photoemission from seven groups on silicon. Between channels, a change in the insulator's conduction edge over the channel's valence edge was 0.68 eV off (root mean square), where 0.5 was allowed and predicting no change gives 0.70. A change of insulator was 0.69 eV off for electrons, against 0.64, and 0.87 for holes, against 0.92. Without silica, both were about twice as far off as predicting no change. Against internal photoemission, the conduction edges of insulators other than silica lay 0.5 eV too low on silicon, on average, and 0.5 eV too high on germanium. Barriers for holes were 0.7 eV too high on average, and Al₂O₃'s and HfO₂'s on silicon 0.9 to 2.3 eV too high. Nine of the alloy channels weren't compared, SiGe among them. The channel's gap, which the barrier for electrons subtracts, is unchecked, as are the density, the permittivity and the bonds.", "properties": {}}, "caveats": ["The potential feels no long-range field, and it sets where the ions near the interface end up, and so the interface's dipole. Melting eight pairs again in r²SCAN moved their mean barriers by up to 0.7 eV, and the standard errors leave that out.", "A stack has a gap if r²SCAN gives it over 0.3 eV at its one k-point. The others are averaged in, and the mean is unsound if they are the majority.", "By our own rule, a cell is partly crystallised if its cations' strongest Bragg peak is over half a perfect crystal's. Glassy ones have 0.15 to 0.4 of it, and some lie between.", "The hybrid's gaps of these glasses can miss those of real films by about 2 eV either way. Silica's is 9.9 eV against a measured 8.9 (Afanas'ev and Stesmans, 2000)."], "against_photoemission": "This very pair wasn't compared. In the check's LaScO₃ on Si, the insulator's conduction edge over the channel's valence edge is 0.18 eV below one group's measured value, and the barrier for holes is within 0.1 eV of what follows from that group's gap of the insulator. In the check's Sc₂O₃ on Si, the insulator's conduction edge over the channel's valence edge is 0.33 eV below one group's measured value, and the barrier for holes is 0.51 eV above what follows from that group's gap of the insulator. In the check's TiO₂ on Si, the barrier for holes is 1.13 eV above one group's measured value. This design may miss by another amount.", "this_stack": {"electron_barrier_ev": 0.412, "hole_barrier_ev": 3.559, "r2scan_gap_at_one_k_point_ev": 0.325}, "mean_of_all_stacks": {"electron_barrier_ev": 0.273, "hole_barrier_ev": 3.698, "percent_with_a_gap": 50.0}, "partly_crystallised": false, "strongest_bragg_peak_of_the_cations": 0.21, "mean_atom_of_the_channel_faces": {"bonds_to_insulator_anions": 2.0, "bonds_to_insulator_cations": 0.0, "bonds_along_the_face": 0.0, "share_with_under_four_bonds": 0.0}, "largest_force_left_ev_angstrom": 0.058, "quench_ps": 13.8, "structure_from_learned_potential": {"lattice_angstrom": [[10.88, 0.0, 0.0], [0.0, 10.88, 0.0], [0.0, 0.0, 31.704]], "sites_fractional": [["Si", 0.0298, 0.0193, 0.4308], ["Si", 0.2304, 0.2349, 0.4383], ["Si", 0.0144, 0.5267, 0.4281], ["Si", 0.2223, 0.7303, 0.4296], ["Si", 0.5156, 0.0234, 0.4335], ["Si", 0.7271, 0.2253, 0.4295], ["Si", 0.514, 0.5147, 0.4296], ["Si", 0.7257, 0.7208, 0.423], ["Si", 0.1282, 0.376, 0.3906], ["Si", 0.3723, 0.1305, 0.3905], ["Si", 0.1304, 0.8795, 0.3853], ["Si", 0.3663, 0.6189, 0.3876], ["Si", 0.6228, 0.372, 0.387], ["Si", 0.8775, 0.1215, 0.389], ["Si", 0.6199, 0.8792, 0.3881], ["Si", 0.8733, 0.6212, 0.382], ["Si", 0.9993, 0.2526, 0.3458], ["Si", 0.2559, 0.004, 0.3438], ["Si", 0.0012, 0.7537, 0.3429], ["Si", 0.2476, 0.4956, 0.3436], ["Si", 0.4963, 0.2494, 0.3444], ["Si", 0.751, 0.9986, 0.3445], ["Si", 0.4947, 0.7499, 0.345], ["Si", 0.747, 0.4937, 0.3422], ["Si", 0.125, 0.125, 0.3003], ["Si", 0.375, 0.375, 0.3003], ["Si", 0.125, 0.625, 0.3003], ["Si", 0.375, 0.875, 0.3003], ["Si", 0.625, 0.125, 0.3003], ["Si", 0.875, 0.375, 0.3003], ["Si", 0.625, 0.625, 0.3003], ["Si", 0.875, 0.875, 0.3003], ["Si", 0.0, 0.0, 0.2574], ["Si", 0.25, 0.25, 0.2574], ["Si", 0.0, 0.5, 0.2574], ["Si", 0.25, 0.75, 0.2574], ["Si", 0.5, 0.0, 0.2574], ["Si", 0.75, 0.25, 0.2574], ["Si", 0.5, 0.5, 0.2574], ["Si", 0.75, 0.75, 0.2574], ["Si", 0.125, 0.375, 0.2145], ["Si", 0.375, 0.125, 0.2145], ["Si", 0.125, 0.875, 0.2145], ["Si", 0.375, 0.625, 0.2145], ["Si", 0.625, 0.375, 0.2145], ["Si", 0.875, 0.125, 0.2145], ["Si", 0.625, 0.875, 0.2145], ["Si", 0.875, 0.625, 0.2145], ["Si", 0.0, 0.25, 0.1716], ["Si", 0.25, 0.0, 0.1716], ["Si", 0.0, 0.75, 0.1716], ["Si", 0.25, 0.5, 0.1716], ["Si", 0.5, 0.25, 0.1716], ["Si", 0.75, 0.0, 0.1716], ["Si", 0.5, 0.75, 0.1716], ["Si", 0.75, 0.5, 0.1716], ["Si", 0.125, 0.125, 0.1287], ["Si", 0.375, 0.375, 0.1287], ["Si", 0.125, 0.625, 0.1287], ["Si", 0.375, 0.875, 0.1287], ["Si", 0.625, 0.125, 0.1287], ["Si", 0.875, 0.375, 0.1287], ["Si", 0.625, 0.625, 0.1287], ["Si", 0.875, 0.875, 0.1287], ["Si", 0.0023, 0.0026, 0.0845], ["Si", 0.2449, 0.2523, 0.0831], ["Si", 0.0043, 0.4989, 0.0837], ["Si", 0.2463, 0.754, 0.0833], ["Si", 0.5022, 0.0013, 0.0851], ["Si", 0.7473, 0.2511, 0.0859], ["Si", 0.4943, 0.5098, 0.0861], ["Si", 0.7485, 0.7495, 0.0852], ["Si", 0.1223, 0.3762, 0.0351], ["Si", 0.3797, 0.1295, 0.0423], ["Si", 0.1293, 0.887, 0.0382], ["Si", 0.3715, 0.63, 0.0392], ["Si", 0.6282, 0.3909, 0.0464], ["Si", 0.8714, 0.125, 0.0426], ["Si", 0.6258, 0.8752, 0.0413], ["Si", 0.8824, 0.6323, 0.0429], ["Si", 0.9612, 0.2679, 0.996], ["Si", 0.2807, 0.995, 0.9941], ["Si", 0.9848, 0.7739, 0.998], ["Si", 0.2758, 0.4844, 0.9924], ["Si", 0.4867, 0.285, 0.0058], ["Si", 0.7744, 0.9763, 0.999], ["Si", 0.4794, 0.7771, 0.9972], ["Si", 0.7708, 0.4935, 0.0016], ["O", 0.0994, 0.9544, 0.8092], ["Sc", 0.5071, 0.5617, 0.6981], ["O", 0.6718, 0.6726, 0.6882], ["O", 0.7932, 0.8582, 0.6292], ["O", 0.169, 0.346, 0.6272], ["O", 0.4216, 0.2742, 0.6609], ["Sc", 0.9657, 0.7758, 0.4928], ["Ti", 0.9742, 0.0704, 0.8008], ["O", 0.8378, 0.6157, 0.7987], ["O", 0.5372, 0.7285, 0.9534], ["O", 0.3106, 0.0065, 0.8534], ["O", 0.3549, 0.8268, 0.5739], ["O", 0.0395, 0.9106, 0.6171], ["O", 0.793, 0.7403, 0.4688], ["Ti", 0.6197, 0.6734, 0.9066], ["O", 0.2339, 0.5379, 0.8607], ["Sc", 0.945, 0.7678, 0.5946], ["Ti", 0.6102, 0.1275, 0.927], ["O", 0.2232, 0.263, 0.7185], ["O", 0.2072, 0.7915, 0.879], ["O", 0.6246, 0.9954, 0.8212], ["Sc", 0.4896, 0.9263, 0.8543], ["Ti", 0.1569, 0.5993, 0.5684], ["O", 0.7403, 0.7814, 0.8979], ["O", 0.3759, 0.8809, 0.9848], ["O", 0.9118, 0.4105, 0.6416], ["O", 0.895, 0.3722, 0.8833], ["O", 0.5503, 0.2304, 0.7874], ["O", 0.4644, 0.3875, 0.7344], ["O", 0.8598, 0.083, 0.6605], ["O", 0.107, 0.6675, 0.622], ["O", 0.8569, 0.375, 0.9862], ["O", 0.1342, 0.0557, 0.6706], ["O", 0.9784, 0.2051, 0.9495], ["Sc", 0.7089, 0.4163, 0.9103], ["O", 0.0819, 0.1864, 0.783], ["Sc", 0.0806, 0.3557, 0.7523], ["O", 0.4814, 0.4942, 0.8182], ["O", 0.1967, 0.8961, 0.7323], ["O", 0.0056, 0.6269, 0.8627], ["Ti", 0.5434, 0.277, 0.6208], ["O", 0.2072, 0.486, 0.7746], ["Sc", 0.7805, 0.394, 0.6989], ["O", 0.7813, 0.282, 0.4735], ["Ti", 0.8509, 0.4671, 0.8319], ["O", 0.8025, 0.1042, 0.7775], ["O", 0.7257, 0.5223, 0.5051], ["O", 0.5645, 0.2436, 0.9643], ["Sc", 0.2309, 0.6032, 0.7282], ["O", 0.9883, 0.9384, 0.4711], ["O", 0.5187, 0.7387, 0.8631], ["O", 0.2971, 0.54, 0.5482], ["O", 0.379, 0.0588, 0.7332], ["O", 0.8403, 0.7783, 0.5431], ["Ti", 0.7755, 0.4821, 0.6048], ["O", 0.879, 0.5421, 0.7166], ["O", 0.6244, 0.124, 0.4436], ["Sc", 0.1527, 0.8501, 0.6676], ["Sc", 0.3751, 0.877, 0.7344], ["Sc", 0.8527, 0.7324, 0.8521], ["O", 0.6137, 0.6268, 0.4342], ["O", 0.3824, 0.8394, 0.8014], ["Sc", 0.1777, 0.0863, 0.7337], ["O", 0.6386, 0.7505, 0.7752], ["O", 0.9782, 0.0158, 0.74], ["Ti", 0.0209, 0.3453, 0.6004], ["Ti", 0.7055, 0.6853, 0.5237], ["O", 0.564, 0.7539, 0.5186], ["Sc", 0.9999, 0.5774, 0.6703], ["Sc", 0.4893, 0.2061, 0.7247], ["Ti", 0.6809, 0.7216, 0.635], ["O", 0.7352, 0.3648, 0.8103], ["O", 0.7205, 0.0345, 0.9557], ["Sc", 0.4037, 0.8371, 0.5123], ["O", 0.5434, 0.4989, 0.9047], ["Ti", 0.2881, 0.1269, 0.8957], ["O", 0.1197, 0.4649, 0.6991], ["Sc", 0.3808, 0.3957, 0.5216], ["Ti", 0.2633, 0.3663, 0.6743], ["Ti", 0.1231, 0.562, 0.8197], ["Ti", 0.5673, 0.3993, 0.7816], ["Sc", 0.3842, 0.4463, 0.8841], ["O", 0.6839, 0.612, 0.5817], ["O", 0.6221, 0.1265, 0.6259], ["O", 0.8533, 0.6311, 0.6289], ["O", 0.482, 0.3171, 0.5716], ["Ti", 0.6996, 0.9933, 0.6515], ["O", 0.6576, 0.4988, 0.7404], ["O", 0.8487, 0.7933, 0.7346], ["O", 0.0922, 0.6525, 0.4449], ["O", 0.2796, 0.774, 0.4734], ["Ti", 0.0103, 0.0665, 0.6336], ["O", 0.7224, 0.5438, 0.9567], ["Sc", 0.6948, 0.1721, 0.8252], ["O", 0.3332, 0.5195, 0.6792], ["O", 0.2523, 0.5273, 0.9439], ["O", 0.8364, 0.3773, 0.5646], ["O", 0.6887, 0.9923, 0.7089], ["O", 0.0032, 0.4337, 0.8064], ["O", 0.6615, 0.4086, 0.641], ["O", 0.4891, 0.0366, 0.9057], ["O", 0.6768, 0.2299, 0.8875], ["O", 0.9182, 0.2772, 0.7203], ["O", 0.3807, 0.377, 0.9877], ["O", 0.5735, 0.8755, 0.6339], ["Ti", 0.8267, 0.1363, 0.7194], ["O", 0.1249, 0.128, 0.4462], ["O", 0.148, 0.7164, 0.7931], ["Sc", 0.0205, 0.8319, 0.7591], ["O", 0.959, 0.4753, 0.4726], ["Ti", 0.2264, 0.8631, 0.8305], ["O", 0.0706, 0.7202, 0.5417], ["O", 0.3719, 0.267, 0.89], ["O", 0.8975, 0.1306, 0.8514], ["O", 0.4109, 0.6738, 0.7389], ["O", 0.4589, 0.9747, 0.4768], ["O", 0.7492, 0.559, 0.8706], ["Ti", 0.4279, 0.7953, 0.6228], ["Sc", 0.139, 0.6466, 0.9097], ["Sc", 0.4896, 0.6791, 0.8018], ["O", 0.8806, 0.8767, 0.8107], ["O", 0.252, 0.0652, 0.9499], ["O", 0.8788, 0.8755, 0.9856], ["O", 0.3328, 0.8305, 0.669], ["O", 0.057, 0.4654, 0.5622], ["O", 0.0426, 0.7096, 0.9572], ["O", 0.4727, 0.4662, 0.4749], ["O", 0.2786, 0.2905, 0.4821], ["Sc", 0.7333, 0.9134, 0.7731], ["O", 0.0824, 0.7147, 0.7051], ["O", 0.0109, 0.1802, 0.5914], ["Ti", 0.7712, 0.6511, 0.7451], ["Ti", 0.8366, 0.4075, 0.5049], ["Ti", 0.9775, 0.2251, 0.8919], ["O", 0.136, 0.1945, 0.8807], ["O", 0.5048, 0.6517, 0.6344], ["O", 0.6857, 0.2349, 0.7108]]}, "structure_after_r2scan": {"lattice_angstrom": [[10.88, 0.0, 0.0], [0.0, 10.88, 0.0], [0.0, 0.0, 31.704]], "sites_fractional": [["Si", 0.0311, 0.0144, 0.4309], ["Si", 0.2305, 0.2302, 0.437], ["Si", 0.0159, 0.5261, 0.4275], ["Si", 0.2262, 0.7288, 0.4293], ["Si", 0.5177, 0.02, 0.433], ["Si", 0.7276, 0.2213, 0.4281], ["Si", 0.5161, 0.5129, 0.4292], ["Si", 0.7261, 0.7184, 0.4232], ["Si", 0.1288, 0.374, 0.3907], ["Si", 0.3731, 0.1272, 0.3907], ["Si", 0.1326, 0.8777, 0.3855], ["Si", 0.3679, 0.6167, 0.3877], ["Si", 0.6243, 0.3707, 0.3871], ["Si", 0.8786, 0.1175, 0.3891], ["Si", 0.6221, 0.8775, 0.3883], ["Si", 0.8733, 0.62, 0.3821], ["Si", 0.9989, 0.2509, 0.3457], ["Si", 0.2557, 0.0033, 0.3435], ["Si", 0.0017, 0.7533, 0.343], ["Si", 0.2476, 0.495, 0.3435], ["Si", 0.4962, 0.2485, 0.3443], ["Si", 0.7509, 0.9977, 0.3441], ["Si", 0.4955, 0.7491, 0.345], ["Si", 0.7468, 0.4933, 0.342], ["Si", 0.125, 0.125, 0.3003], ["Si", 0.375, 0.375, 0.3003], ["Si", 0.125, 0.625, 0.3003], ["Si", 0.375, 0.875, 0.3003], ["Si", 0.625, 0.125, 0.3003], ["Si", 0.875, 0.375, 0.3003], ["Si", 0.625, 0.625, 0.3003], ["Si", 0.875, 0.875, 0.3003], ["Si", 0.0, 0.0, 0.2574], ["Si", 0.25, 0.25, 0.2574], ["Si", 0.0, 0.5, 0.2574], ["Si", 0.25, 0.75, 0.2574], ["Si", 0.5, 0.0, 0.2574], ["Si", 0.75, 0.25, 0.2574], ["Si", 0.5, 0.5, 0.2574], ["Si", 0.75, 0.75, 0.2574], ["Si", 0.125, 0.375, 0.2145], ["Si", 0.375, 0.125, 0.2145], ["Si", 0.125, 0.875, 0.2145], ["Si", 0.375, 0.625, 0.2145], ["Si", 0.625, 0.375, 0.2145], ["Si", 0.875, 0.125, 0.2145], ["Si", 0.625, 0.875, 0.2145], ["Si", 0.875, 0.625, 0.2145], ["Si", 0.0, 0.25, 0.1716], ["Si", 0.25, 0.0, 0.1716], ["Si", 0.0, 0.75, 0.1716], ["Si", 0.25, 0.5, 0.1716], ["Si", 0.5, 0.25, 0.1716], ["Si", 0.75, 0.0, 0.1716], ["Si", 0.5, 0.75, 0.1716], ["Si", 0.75, 0.5, 0.1716], ["Si", 0.125, 0.125, 0.1287], ["Si", 0.375, 0.375, 0.1287], ["Si", 0.125, 0.625, 0.1287], ["Si", 0.375, 0.875, 0.1287], ["Si", 0.625, 0.125, 0.1287], ["Si", 0.875, 0.375, 0.1287], ["Si", 0.625, 0.625, 0.1287], ["Si", 0.875, 0.875, 0.1287], ["Si", 0.0024, 0.0017, 0.085], ["Si", 0.2476, 0.2493, 0.0835], ["Si", 0.0027, 0.4987, 0.0839], ["Si", 0.2464, 0.7531, 0.0842], ["Si", 0.5024, 0.0013, 0.085], ["Si", 0.7469, 0.2507, 0.0863], ["Si", 0.4965, 0.507, 0.0868], ["Si", 0.7495, 0.7477, 0.0854], ["Si", 0.1201, 0.3695, 0.037], ["Si", 0.3811, 0.1287, 0.0407], ["Si", 0.1284, 0.8836, 0.0391], ["Si", 0.3732, 0.6278, 0.0414], ["Si", 0.628, 0.3886, 0.046], ["Si", 0.8694, 0.1231, 0.0436], ["Si", 0.6251, 0.8724, 0.0419], ["Si", 0.8803, 0.6297, 0.0418], ["Si", 0.9599, 0.2629, 0.9972], ["Si", 0.2802, 0.9862, 0.9962], ["Si", 0.9832, 0.7741, 0.9985], ["Si", 0.2724, 0.4808, 0.9989], ["Si", 0.4885, 0.2859, 0.004], ["Si", 0.773, 0.9747, 0.0007], ["Si", 0.4801, 0.7715, 0.9987], ["Si", 0.77, 0.4882, 0.0009], ["O", 0.1017, 0.9306, 0.8109], ["Sc", 0.5122, 0.5447, 0.6986], ["O", 0.6785, 0.6558, 0.6885], ["O", 0.798, 0.8403, 0.6293], ["O", 0.1729, 0.335, 0.6297], ["O", 0.4263, 0.2586, 0.6603], ["Sc", 0.9711, 0.7664, 0.492], ["Ti", 0.978, 0.0479, 0.8027], ["O", 0.8419, 0.5929, 0.7988], ["O", 0.5361, 0.7188, 0.9548], ["O", 0.3112, 0.9903, 0.8546], ["O", 0.3598, 0.8131, 0.5748], ["O", 0.0445, 0.8917, 0.6185], ["O", 0.7947, 0.737, 0.4693], ["Ti", 0.6212, 0.6571, 0.9095], ["O", 0.2354, 0.5091, 0.868], ["Sc", 0.9517, 0.7486, 0.5946], ["Ti", 0.6044, 0.1197, 0.9276], ["O", 0.2296, 0.244, 0.7199], ["O", 0.2177, 0.7708, 0.8797], ["O", 0.6289, 0.9746, 0.8213], ["Sc", 0.4922, 0.9111, 0.8555], ["Ti", 0.1636, 0.5844, 0.5679], ["O", 0.747, 0.7576, 0.9004], ["O", 0.3767, 0.8745, 0.9855], ["O", 0.9196, 0.3918, 0.6412], ["O", 0.8935, 0.3516, 0.8841], ["O", 0.5562, 0.2095, 0.7862], ["O", 0.4741, 0.3676, 0.7322], ["O", 0.8672, 0.0632, 0.6613], ["O", 0.1139, 0.6487, 0.6221], ["O", 0.859, 0.3717, 0.9856], ["O", 0.1394, 0.0356, 0.6723], ["O", 0.9793, 0.1947, 0.9514], ["Sc", 0.6963, 0.3977, 0.9104], ["O", 0.0873, 0.1635, 0.7843], ["Sc", 0.0885, 0.3356, 0.7551], ["O", 0.5064, 0.4846, 0.8118], ["O", 0.2025, 0.8765, 0.7342], ["O", 0.0088, 0.6107, 0.8636], ["Ti", 0.549, 0.2604, 0.6204], ["O", 0.2178, 0.4619, 0.7787], ["Sc", 0.7901, 0.3722, 0.6971], ["O", 0.7889, 0.277, 0.4717], ["Ti", 0.854, 0.445, 0.8331], ["O", 0.8088, 0.0829, 0.7781], ["O", 0.7276, 0.5128, 0.5048], ["O", 0.5691, 0.2523, 0.9614], ["Sc", 0.2362, 0.5844, 0.7328], ["O", 0.9915, 0.9308, 0.4713], ["O", 0.5272, 0.7269, 0.8641], ["O", 0.3054, 0.5277, 0.5487], ["O", 0.3847, 0.0398, 0.733], ["O", 0.8474, 0.7618, 0.5436], ["Ti", 0.7818, 0.467, 0.6039], ["O", 0.8876, 0.5215, 0.7161], ["O", 0.6233, 0.124, 0.4442], ["Sc", 0.1586, 0.8319, 0.6688], ["Sc", 0.3813, 0.8579, 0.735], ["Sc", 0.853, 0.71, 0.8525], ["O", 0.6131, 0.6271, 0.4363], ["O", 0.3875, 0.8248, 0.8023], ["Sc", 0.1845, 0.0671, 0.7348], ["O", 0.6462, 0.7305, 0.7748], ["O", 0.9833, 0.9933, 0.7414], ["Ti", 0.0291, 0.3291, 0.6005], ["Ti", 0.7108, 0.6767, 0.5227], ["O", 0.5705, 0.7499, 0.5218], ["Sc", 0.0115, 0.5566, 0.6706], ["Sc", 0.4981, 0.186, 0.7243], ["Ti", 0.686, 0.7043, 0.6351], ["O", 0.7459, 0.3412, 0.8087], ["O", 0.7169, 0.0338, 0.9573], ["Sc", 0.409, 0.8309, 0.5122], ["O", 0.5335, 0.4846, 0.9047], ["Ti", 0.2825, 0.1089, 0.8977], ["O", 0.1263, 0.4467, 0.7032], ["Sc", 0.3872, 0.3839, 0.52], ["Ti", 0.2707, 0.3492, 0.6763], ["Ti", 0.1343, 0.537, 0.8239], ["Ti", 0.581, 0.3802, 0.7788], ["Sc", 0.3637, 0.4275, 0.9087], ["O", 0.6903, 0.5978, 0.5824], ["O", 0.6272, 0.1096, 0.6274], ["O", 0.8613, 0.6125, 0.6296], ["O", 0.4901, 0.3015, 0.5713], ["Ti", 0.7052, 0.9752, 0.6519], ["O", 0.6687, 0.4765, 0.737], ["O", 0.8579, 0.7712, 0.7352], ["O", 0.0948, 0.6517, 0.4443], ["O", 0.284, 0.768, 0.4739], ["Ti", 0.0178, 0.0484, 0.6344], ["O", 0.716, 0.5315, 0.9553], ["Sc", 0.6966, 0.1505, 0.8247], ["O", 0.337, 0.5033, 0.6817], ["O", 0.2401, 0.5256, 0.9506], ["O", 0.8435, 0.367, 0.5633], ["O", 0.6943, 0.971, 0.7092], ["O", 0.0112, 0.4158, 0.8091], ["O", 0.6696, 0.3878, 0.6399], ["O", 0.4895, 0.0204, 0.9071], ["O", 0.6738, 0.212, 0.8862], ["O", 0.9277, 0.2565, 0.7209], ["O", 0.3818, 0.3796, 0.9833], ["O", 0.5788, 0.8587, 0.6341], ["Ti", 0.8371, 0.1161, 0.7203], ["O", 0.1243, 0.1247, 0.4466], ["O", 0.1569, 0.6905, 0.7944], ["Sc", 0.0271, 0.809, 0.7608], ["O", 0.9626, 0.4782, 0.4732], ["Ti", 0.2335, 0.8454, 0.8317], ["O", 0.075, 0.7042, 0.5416], ["O", 0.3665, 0.2483, 0.8986], ["O", 0.8987, 0.1082, 0.8524], ["O", 0.4163, 0.6581, 0.74], ["O", 0.4634, 0.9678, 0.4767], ["O", 0.7478, 0.5364, 0.87], ["Ti", 0.4329, 0.7786, 0.6231], ["Sc", 0.134, 0.6376, 0.9118], ["Sc", 0.4988, 0.664, 0.8034], ["O", 0.8842, 0.8546, 0.8112], ["O", 0.2451, 0.049, 0.9507], ["O", 0.8783, 0.8768, 0.9859], ["O", 0.3388, 0.8156, 0.6697], ["O", 0.0666, 0.4477, 0.5622], ["O", 0.0386, 0.7131, 0.9564], ["O", 0.4759, 0.4618, 0.4748], ["O", 0.2822, 0.284, 0.4811], ["Sc", 0.7388, 0.8917, 0.7729], ["O", 0.0909, 0.6949, 0.706], ["O", 0.0209, 0.1632, 0.5928], ["Ti", 0.7794, 0.6285, 0.7447], ["Ti", 0.842, 0.4012, 0.5036], ["Ti", 0.9747, 0.206, 0.8935], ["O", 0.1327, 0.1785, 0.8811], ["O", 0.5091, 0.6345, 0.6353], ["O", 0.6958, 0.2146, 0.7113]]}, "definitions": "The barrier for holes is the channel's valence edge less the insulator's, and that for electrons is the insulator's conduction edge less the channel's. By our own rule, the glass's valence edge passes over one filled level for every 20 anions, which in oxides usually puts it 0.2 to 0.7 eV under the highest, and with nitrogen can put it further. Its conduction edge passes over up to as many empty levels that are spread over fewer than ten atoms.", "run_times": ["r²SCAN and HSE06 on the channel's crystal in our DFT code (8 atoms): 26 s on 16 vCPUs (Intel Xeon).", "melt, quench and vibrations of the glass with PET-MAD, 6 runs (110 atoms): 2,311 to 3,301 s each on 4 vCPUs (AMD EPYC).", "r²SCAN relaxation of the glass in our DFT code, 6 runs (110 atoms): 186 to 826 s each on 16 vCPUs (AMD EPYC, Intel Xeon).", "levels of the glass in our DFT code, once with HSE06 and twice with dielectric-dependent PBE0, 6 runs (110 atoms): 238 to 871 s each on 16 vCPUs (AMD EPYC, Intel Xeon).", "melt and quench of the insulator on the channel with PET-MAD, 10 runs (225 atoms): 1,174 to 2,610 s each on 16 vCPUs (AMD EPYC).", "r²SCAN relaxation of the stack in our DFT code, 10 runs (225 atoms): 157 to 649 s each on 16 vCPUs (AMD EPYC, Intel Xeon)."]}